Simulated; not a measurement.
{"formula": "TiCrB4", "space_group": "Immm", "property": "magnetic ground state among collinear orders", "method": {"name": "r²SCAN", "program": "dft", "known_error": "On metals of V to Ni other than oxides and halides in our tests, it told rightly whether a magnet has a net moment or is an antiferromagnet in 82 of 96, made strong magnets' net moments 14% too large on average, and gave moments to 13 of 22 that have no magnetic order. Its competing phases and elements may have used any of our builds. Put on one zero, their energies agreed within 0.13 meV per atom in nine of ten, but about one magnetic run in fifty ended in another state."}, "notes": ["The moments are spins alone, and a site's is that within a sphere whose radius is about 0.4 of its atom's shortest bond.", "The polarisation is averaged over about 0.1 eV.", "Moments that are too large can reverse the polarisation's sign, as they do in iron.", "r²SCAN puts the magnetic metals Cr, Fe and Co too low in energy beside many of their compounds, so one that has been made can seem unstable, most of all where that element is among its competing phases.", "In our tests r²SCAN made most magnetic metals' net moments too large, a few by over half. A weak moment can be several times too large, and even a large one may not be real."], "caution": "Some of these results are doubtful; see the notes after them.", "values": {"magnetic_order": "ferromagnetic", "kind_of_order_is_decided_in_this_method": true, "net_moment_μB_per_formula_unit": 1.84, "magnetisation_T": 0.44, "site_moments_μB": {"Ti": -0.09, "Cr": 1.97}, "spin_polarisation_at_fermi_level_percent": 12, "list_of_orders": [{"order": "parallel spins", "energy_meV_per_magnetic_atom": 0}, {"order": "spins opposed in none of the Cr–Cr pairs at 3.02 Å, all at 4.34 Å and none at 5.17 Å", "energy_meV_per_magnetic_atom": 33}, {"order": "spins opposed in all of the Cr–Cr pairs at 3.02 Å, half at 4.34 Å and all at 5.17 Å", "energy_meV_per_magnetic_atom": 61}, {"order": "spins opposed in none of the Cr–Cr pairs at 3.02 Å, half at 4.34 Å and none at 5.17 Å", "energy_meV_per_magnetic_atom": 64}]}, "structure": {"cell": {"a": 3.019, "b": 5.169, "c": 6.281}, "sites": [["Ti", "2a", 0, 0, 0], ["Cr", "2c", 0.5, 0.5, 0], ["B", "8l", 0, 0.333, 0.2497]], "relaxed_in": "r²SCAN", "starting_structure": "a calculated one from the Open Quantum Materials Database"}, "ground_state": {"method": "r²SCAN", "program": "dft", "energy_above_hull_meV_per_atom": 23}, "notes_on_the_results": {"notes": ["By their coarse meshes of k-points, the list's energies can be several meV off.", "Another structure of this formula, one from the Materials Project in space group P6/mmm, lies 9 meV per atom below the crystal.", "This is the lowest state found from 13 collinear starts. The list's distances and energies, per Cr, are from rougher runs with fewer k-points, on the structure relaxed from parallel spins. With the two compared states relaxed and with the full k-points, the best other state lies 31 meV per Cr higher. The list leaves out further states, from +87 up."]}}